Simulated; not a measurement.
{"formula": "Ba2SrWO6", "space_group": "C2/m", "property": "point defect", "of": {"defect": "W on Sr's site"}, "method": {"name": "HSE06 supercell at one k-point, with the atoms held where r²SCAN left them after a search in PBEsol, and corrected for its size", "program": "VASP 6.6.1, with our DFT code for the band gap and the permittivities, and pydefect 0.10.1 for the correction"}, "notes": ["Charges from +5 to +2 were calculated, in a supercell of 60 atoms whose images lie 10.4 Å apart. There, at one mean-value k-point, away from Γ, VASP relaxed 13 defect structures with PBEsol, and then, with r²SCAN, the best at each charge that the defect held. A relaxation stops, often at its first step in the second functional, once it is predicted to gain under 4 meV more in the first or 8 meV in the second, and that gain is counted. One that runs out of steps may have up to 50 meV left. The size correction (after Kumagai and Oba) uses a static permittivity of 19 to 31 by axis.", "Each charge's spin was chosen at a k-point that splits degenerate levels, and in PBEsol unless another came close there, so a higher one may be the true one. Only the nearest neighbours are listed, so longer bonds may be left out.", "The remaining notes are on the crystal's structure and ground state.", "In a wide-gap oxide of Ti, V, Nb, Ta, Mo or W, the gap in r²SCAN is typically 0 to 15% below the measured edge of absorption, by our tests."], "caution": "Some of these results are doubtful; see the notes after them.", "structure": {"cell": {"a": 10.444, "b": 6.036, "c": 6.138, "beta": 125.03}, "sites": [["Ba", "4i", 0.2477, 0, 0.7409], ["Sr", "2a", 0, 0, 0], ["W", "2d", 0, 0.5, 0.5], ["O", "4i", 0.2815, 0, 0.2089], ["O", "8j", 0.0404, 0.2749, 0.3233]], "relaxed_in": "r²SCAN", "starting_structure": "a calculated one from the Materials Project"}, "values": {"host_band_gap_eV": 4.3, "stable_charges": null, "transition_levels": [{"charges": "+5/+4", "above_valence_band_eV": 0.21, "below_conduction_band_eV": 4.08}, {"charges": "+4/+3", "above_valence_band_eV": null, "below_conduction_band_eV": null}, {"charges": "+3/+2", "above_valence_band_eV": null, "below_conduction_band_eV": null}, {"charges": "+2/+1", "above_valence_band_eV": null, "below_conduction_band_eV": null}, {"charges": "+1/0", "above_valence_band_eV": null, "below_conduction_band_eV": null}]}, "ground_state": {"method": "r²SCAN", "program": "our DFT code", "energy_above_hull_meV_per_atom": 0, "magnetic_order": "none"}, "notes_on_the_results": {"notes": ["VASP then ran HSE06 on four of the defect's structures and on the perfect cell, with the atoms held. Those are the states that were stable in r²SCAN or might become so, with any other spin that lay lowest in PBEsol but that neither of the two could hold, and the hybrid hasn't tested any other charge. The valence-band top is the perfect cell's highest level, moved by r²SCAN's step from its k-point to the true top, and the gap of 4.3 eV is HSE06's by our DFT code. These values leave out spin–orbit coupling, which narrows the ground state's gap by 0.02 eV.", "The study in r²SCAN has these doubts. An electron traps itself beside it by 0.28 eV, and in the perfect crystal by 0.21 eV, so the defect hardly binds it, and the energy and levels at a charge of +3 aren't counted. Whether a charge more negative than +2 is stable isn't known, since that turns on an energy that this method can't give. The hybrid ran only on its structures, so a level beside a charge of +3 isn't settled here either.", "As the Fermi level rises through the gap, the defect's charge seems to go from +5 to +4, then +3, then +2, then +1, then 0. (+5/+4) lies 0.21 eV above the valence-band top and 4.08 eV below the conduction-band bottom. (+4/+3) isn't settled: at a charge of +3, no state was found that holds its electron, but with a calculated band mass of 0.85 free-electron masses that would be bound too tightly for a hydrogen-like model. (+3/+2) isn't settled: at a charge of +3, no state was found that holds its electron, but with a calculated band mass of 0.85 free-electron masses that would be bound too tightly for a hydrogen-like model. (+2/+1) isn't settled: at a charge of +2, a further electron may well be held like the one before it, but this method can't show by how much. (+1/0) isn't settled: at a charge of +1, a further electron may well be held like the one before it, but this method can't show by how much. It isn't known whether the defect can turn negative.", "Counting from the valence-band top, the study from r²SCAN's energies, in the same gap, has (+5/+4) at 0.86 eV; (+4/+3) at 4.02 eV; (+3/+2) not settled; (+2/+1) not settled; (+1/0) not settled. That study's energy at a charge of +3 isn't plain r²SCAN's, whose self-interaction tends to spread a carrier. The trapped electron's energy is taken from its orbital, as calculated in the same structure without that carrier. Not all of that study's levels are settled.", "At a charge of +4, it has 6 O at 1.95 Å, where Sr had 6 O at 2.43 Å. At a charge of +5, with one unpaired electron, it has 6 O at 1.92 to 1.96 Å, where Sr had 6 O at 2.43 Å.", "At a charge of +5, HSE06 leaves a force of 1.8 eV/Å, net of any in the perfect cell, on an atom, so that state might gain up to some tenths of an eV by relaxing.", "Where W has a partly filled d or f shell, its levels are less sure, since its structures and spins come from semilocal functionals, and a hybrid too can misplace such a shell. That near the valence-band top, and at so high a charge, (+5/+4) may not lie in the gap at all, given the error of the correction for the cell's size. At a charge of +5 the correction for the cell's size is −1.6 eV. It takes the charge as a point, and hasn't been tested here at so high a charge, so what rests on that state is less sure than usual.", "These further numbers aren't settled. By HSE06's own states, at +5, +4 and +3, (+4/+3) lies 0.07 eV inside the conduction band.", "In the study in r²SCAN, the last hole at a charge of +5 is bound hardly more deeply, if at all, than one that traps itself in the perfect crystal, which gains 0.81 eV with its self-interaction avoided. So it may belong or pass to the host, and that charge may not be stable. In such a compound of W, HSE06's gap may be too wide as well as too narrow, and the levels' depths err with it."], "on_the_method": {"known_error": "This sort of defect wasn't checked systematically, but donors' levels deeper than 0.1 eV were 0.3 eV from measured ones on average, and anion vacancies' 0.5 eV."}}, "run_times": {"this_property": ["Our DFT code, r²SCAN single point (10 atoms, 4×4×4 k-mesh): 9 s on 4 vCPUs (AMD EPYC).", "Our DFT code, HSE06 single point with band energies (10 atoms, 3×3×3 k-mesh, bands at 5 k-points): 32 s on 16 vCPUs (AMD EPYC).", "Our DFT code, r²SCAN single point with band energies (10 atoms, 5×5×5 k-mesh, bands at 4 k-points): 13 s on 4 vCPUs (AMD EPYC).", "Our DFT code, r²SCAN DFPT Γ-point phonons, permittivity and Born charges with their ground state (10 atoms, 4×4×4 k-mesh, further k-points of its own for the field's response): 24 s on 16 vCPUs (AMD EPYC).", "pydefect, finite-size charge corrections, 30 runs: 2 to 3 s each on 4 vCPUs, summing to 63 s.", "Its runs, timed or not, include those on the perfect crystal, and the semilocal search for the defect's structures."]}}